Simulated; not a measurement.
{"film": "MoSi2", "face": "tetragonal MoSi₂(110)", "precursor": "Mo(C6H6)2", "co_reactants": ["SiH3N(CH3)2"], "abbreviations": {"C6H6": "benzene, C6H6"}, "about": "A calculated cycle of thermal atomic layer deposition (ALD), in growth on one face of the film itself, so it says nothing of nucleation on another material. Its values are calculated, and use a measurement only where they say so. The precursor and the process may never have been tried, and volatility wasn't calculated. * marks an adsorbed species, (g) a gas and (s) a solid. Formulas show which atoms are joined, and no multiple bonds.", "caveat": "In rev-vdW-DF2's tests of this slab with Cl, CO and an adatom, a finer k-mesh than the energies' moved an energy of adsorption by up to 0.005 eV (0.2%), a wider cell (where the site was the same) by 0.007 eV (0.3%), and more held layers by 0.04 eV (2.1%), where the percentages are of those energies' mean size. The film is taken to be this form of the crystal, though it may grow in another, or be amorphous.", "series": ["Thermal ALD on tetragonal MoSi₂(110) with SiH3N(CH3)2, in which the metal's precursor changes", "Thermal ALD on tetragonal MoSi₂(110) from Mo(C6H6)2, in which the co-reactant changes", "Thermal ALD from Mo(C6H6)2 and SiH3N(CH3)2, in which the film or its face changes"], "conditions": "Mo(C6H6)2 at 10 Pa for 2 s, then SiH3N(CH3)2 at 100 Pa for 10 s, each followed by 5 s in vacuum.", "method": {"slab": "The slab was cut from the crystal at rev-vdW-DF2's lattice (a = 3.215, c = 7.867 Å), and is 6.8 Å thick, with its lowest 50% of atoms held and Mo and Si outermost. In rev-vdW-DF2 its surface energy is 8% above that of the lowest face that was tried, (112), at chemical potentials midway between those of the film's equilibria with its two neighbouring solids.", "dft": "Plane-wave PAW DFT in our DFT code. Each adsorbed fragment and each step was calculated alone on a slab about 11 to 14 Å wide. Learned potentials proposed poses and paths, and rev-vdW-DF2 gave the structures and the adsorbates' harmonic vibrations. r²SCAN+rVV10, optB88-vdW and RPBE are single points on those. optB88-vdW is close kin to rev-vdW-DF2, so their agreement shows little. RPBE has no dispersion, and can leave a molecule unbound on those structures, which acts as a false barrier to its landing, so its kinetics means little for bulky precursors.", "network": "The steps were listed by rule: the loss of each ligand, the scissions of small fragments, chosen transfers of H and of ligands, and the ways to volatile products. A step outside that list may be faster. A metal complex or silane that any of our cycles doses is taken only in the pose in which it lands, even where a step makes it on the face. Some have a form that is lower by 0.2 to about 2 eV, so such a step can be far too slow. A larger ligand breaks down only by the one or two routes that a rough search with the learned potential PET-MAD found easiest, and takes H in one order. That choice matters: for one Ru precursor, adding other cycles' carbon fragments cut the growth 7 to 600 times, and the precursor's own deposition thousands of times.", "rates": "Harmonic transition-state theory, on the adsorbates' own modes less a saddle's lowest, with those under 50 cm⁻¹ raised to that, and ideal gases with their full entropy. There's no tunnelling, and equivalent paths count once. Diffusion and a molecule's landing in its adsorbed state are assumed to have no barrier. An atom joins or leaves a solid, with no barrier, as a bare adatom. On a flat face a lone one usually lies well above the solid, so the last ligand may leave more easily at a real step or island. A metal atom can also do so with one of the face's O, as at a kink, and in a further run with one halogen. Either can give etching, which may or may not be real. Where DFT's layers of a compound film's own elements, or of Al or Zn, gather into islands, atoms also pass straight between those and the solids, which can speed etching as well as growth, though a step's values are a lone adatom's. Other atoms first have to leave theirs.", "simulation": "Our own mean-field rate equations, with 15 sites a nm² and nothing fitted to measurements, ran from the clean face for up to 100 cycles. Residues can go on building up for thousands, so even a growth that isn't marked as still changing may later fall, or stop. By-products never return, one with a metal, Si or B but no C or H leaves no faster than its vapour pressure in that functional allows (where it isn't also a reactant, and the calculated solids and 100 Pa of O2 can make it up; RPBE's is often many powers of ten above the others', and can give false etching), and the face keeps its structure. In a cycle, residues stay on top and block the face, and a solid that their chemical potentials favour is only noted. The precursor was also run by itself, on the steps that all its cycles on this face share, and once more with its metal's carbides, nitrides, oxides and phosphides free to grow and one atomic layer of the film within reach. Any carbon of its own can also become graphite, with no barrier, in a third such run, and in no other. In those three its own O, and its N except on a nitride, are crowded as its other fragments are. No other solid has a surface of its own, so the model can miss the growth of an oxide that ends a real window. The cycles ended sooner only where they repeated exactly, or were very slow to integrate. Any others are marked as still changing if their deposit varied by over 5% plus 0.005 atoms a nm² in the last 30, unless they swing. A swing's mean can depend on the time steps. The metal and each calculated compound of the film's two elements can grow, with no barrier to nucleation or to mixing, though a bare metal atom reaches a compound only through its pure solid, and one atomic layer of the earlier film can react in each cycle, or in the whole of a reactant's run by itself. Many windows rest on that depth. Si or B that nothing takes up stays adsorbed, so its dose limits itself by assumption. Bare foreign adatoms that are under 1e-20 a site name no solid, unless the face also holds islands of them, or bare carbon chains.", "crowding": "A fragment's binding weakens as in DFT's layers of it, or of one with the same two or more atoms other than H, and steeply beyond the densest, which a small cell can make too sharp for a large ligand. Any other, and NH3, is raised by the layer's spreading pressure times its van der Waals footprint, and if it's volatile by at most its binding. Any attraction in DFT's layers is left out, unless single atoms gather into islands. A gas with a calculated vapour pressure counts as volatile above 1e-4 Pa, a sharp switch that can itself start or stop the growth. Only this cycle's own layers lend their curves, so another cycle on this face may crowd the same fragment differently. A molecule that may lie on top of the layer takes almost no room, so one that evaporates slowly can pile up past a layer. A metal complex's saddle is raised as its reactants are, and any other by the mean of its two sides. There are no hydrogen bonds between unlike species, so NH3 and H2O are hindered too much. In 5678 of our rev-vdW-DF2 calculations of a fragment or a saddle in a layer of another, made after this rule was chosen, the mean rise was 0.52 eV, and 0.80 eV by this rule, whose mean error was 0.50 eV (77% of the rises' mean size). 40% of those layers were of O, CO, Cl or F, and 75% on pure metals. A full layer can jam, since a step's products need their whole size in it, which can give a false lack of growth. Growth can be very sensitive to those sizes: making one residue 7% smaller cut one cycle's a hundredfold, and giving fragments that differ only in H their own sizes, in place of one, moved some onsets by over 200 K, in several functionals alike. The model also assumes that H crowds only H, that bare metal atoms crowd only each other, that a co-reactant's own O, N, halogen, Si, B, Al or Zn species crowd only each other (but for O beside a halide or oxide precursor), and that all the rest crowd each other. In DFT's layers those groups do crowd each other. The assumption stands in for a real layer's defects and for reactions on top of it, so the groups' amounts can add up to more than a real face holds. One further run has a single group. Where a layer was calculated in two cells, and its lone fragment binds more strongly in the wider one than in the narrower, that gain is left out, as is any smaller repulsion."}, "checks_against_measurements": ["This model missed our pass mark against published processes (70% of each outcome right, and temperatures within 50 K, better than guessing their median and 75% in order). So did an earlier version, whose cases guided its changes. It ran at its own doses, on flat faces, and is fitted to no case, but wasn't built blind to any. Growth counted, self-limited or not, at any temperature that the paper tried, unless one foreign solid stayed favoured. The figures are rev-vdW-DF2's. Its new cases are too few for a pass. Of 6 processes that grew the metal, it grew it in 3, but all of those are just old cases with one more dose. In 6 that grew an oxide or a nitride, it grew no metal, but nothing else either. For 7 precursors, its temperatures of decomposition were a mean 219 K from the published ones (42% of the absolute temperature; +162 K with its sign), or 120 K (23%; +40 K) if their carbon can become graphite, against 85 K for guessing their median. Many of the published ones are only upper bounds, and one is disputed. On the old cases, which are no test of the changes, it grew the metal in 19 of the 24 that did (RPBE in 4, and rev-vdW-DF2 in 2 if every adsorbate crowds every other), and wrongly in 3 of the 11 that didn't. It was off by 78 K (16%; +58 K) in 18 lowest reported temperatures of growth, against 47 K for guessing, and by 267 K (50%; +255 K) in 8 of decomposition, or 126 K (24%; +37 K) with graphite, against 86 K. Temperatures outside 50 to 650 °C count as those ends, and without graphite 9 of the 15 precursors didn't decompose below 650 °C. Most of the processes that grew the metal burn the ligands of Ru, Rh or Ir, and none confirms the model's growth from a chloride, or of a silicide or an aluminide.", "The model also missed our pass mark on published processes for Co, Cu, Ni, Pt, W and four nitrides, with no silicide or aluminide among them. They were listed beforehand, but the model was then changed after runs on closely related cycles, and a few weren't calculated. In rev-vdW-DF2 it grew the metal in 13 of 15 that did (7 if every adsorbate crowds every other, and 4 in RPBE), though two of those were only a Cu precursor's own decomposition. The count stayed at 13 until more of nitrogen's steps were added, which made it 14, but that came after these results had been seen, so the gain is no test. It grew the metal in just 2 of 12 more that had been set aside as poorer tests. It grew a conducting nitride in 2 of 10 that did, and only from 450 °C. Of 28 that gave an oxide, another nitride or nothing, it wrongly grew the conductor in 11 (4 with that crowding), and nothing in 14. With O₂ or O₃ as the only co-reactant, all 12 processes of Co, Cu, Ni and W really gave oxides, but it gave the metal in 7. It was off by a mean 122 K (23% of the absolute temperature; +89 K with its sign) in 11 lowest reported temperatures of growth, most of all on the nitrides, against 79 K for guessing their median. In 11 temperatures of decomposition, many only bounds and none on Cu or Ni, it was off by 264 K (51%; +264 K), or 135 K (26%; +84 K) with graphite, against 66 K. Those figures count as 650 °C the 2 that didn't grow below that, and the 7 that didn't decompose (1 with graphite).", "Against the tabulated enthalpies of 26 whole reactions of 12 precursors (halides, carbonyls and RuO₄), for each molecule of precursor, the mean absolute error was 1.57 eV (47% of the mean size) in rev-vdW-DF2, 1.59 (47%) in r²SCAN+rVV10, 1.94 (57%) in optB88-vdW and 1.76 (52%) in RPBE. Every one was too far uphill in every method, so the methods' spread doesn't show this error. VASP repeated three of them in all but RPBE, and was a further 0.05 to 0.36 eV uphill (2% to 13% of the error). In rev-vdW-DF2, 93 differences between them of over 0.3 eV (5.1 on average) were 15% off, and 95% had the right sign. So rev-vdW-DF2 missed our pass mark (0.5 eV and 15%). For 3 that burn two precursors' ligands, the mean absolute error was 5.53 eV (8.9% of the mean size) in rev-vdW-DF2, 4.46 (7.1%) in r²SCAN+rVV10, 5.67 (9.1%) in optB88-vdW and 4.88 (7.8%) in RPBE. So rev-vdW-DF2 missed our pass mark (the same).", "Against 15 barriers of small molecules on Ru, Rh, Ir and NiAl, derived from measurements (three are those of functionals that match molecular beams, one of them RPBE), the mean absolute error was 0.41 eV (46% of the mean size) in rev-vdW-DF2, 0.50 (55%) in r²SCAN+rVV10, 0.35 (39%) in optB88-vdW and 0.16 (18%) in RPBE. On average rev-vdW-DF2 put the 7 from the gas 0.56 eV (77%) too low, the 5 splittings on the surface 0.29 eV (31%) too low and the 3 recombinations 0.28 eV (22%) too high. In rev-vdW-DF2, 29 differences between them of over 0.2 eV (0.87 on average) were 58% off, and 86% had the right sign. So rev-vdW-DF2 missed our pass mark (0.2 eV and 25%, with differences under 50% off and 85% right in sign). RPBE met it. Trends between faces are barely tested. No measured case had a halogen, a precursor or a large ligand, or was on Mo or a silicide.", "Against 9 binding energies of H, O and small molecules on Ru, Rh and Ir, derived from measurements, the mean absolute error was 0.33 eV (29% of the mean size) in rev-vdW-DF2, 0.49 (43%) in r²SCAN+rVV10, 0.33 (29%) in optB88-vdW and 0.29 (25%) in RPBE. In rev-vdW-DF2, all of them were too strong. RPBE's error is mostly that of NH₃ and two alkanes, which it binds too weakly or not at all. In rev-vdW-DF2, 7 differences between them of over 0.2 eV (0.61 on average) were 25% off, and 100% had the right sign. So rev-vdW-DF2 missed our pass mark (0.2 eV and 25%, with differences under 50% off and 85% right in sign). Trends between faces are barely tested. No measured case had a halogen, a precursor or a large ligand, or was on Mo or a compound."], "this_network": {"fragments": 91, "steps": {"with a saddle": 123, "with an estimated top": 1}, "layers": 16}, "how_steps_are_given": "Each functional's list is the reaction energy and the barrier (electronic, in eV), and log10 of the rate constant per second at 200, 300 and 400 °C. All are for the bare face, and count from reactants that lie apart, so crowding changes them. A rate is the constant times each reactant's coverage, and a landing's is for one site at its dose's pressure. The bonds and the prefactor are rev-vdW-DF2's, and the prefactor goes with the electronic barrier at 300 °C. The lists of fastest steps rank only scissions, chosen transfers and desorption, and not additions or most other reverse steps, which may be faster.", "cycle": {"simulation": "rev-vdW-DF2's at 400 °C", "outcome": "no growth of MoSi2, with solid C favoured", "route": "A closed route for one unit of film, which doesn't run at any useful rate. It's pieced together from the commonest steps in any of that simulation's cycles, with a preference for taking up a co-reactant and for ordinary by-products.", "net": {"reaction": "Mo(C6H6)2(g) + 2 SiH3N(CH3)2(g) → MoSi2(s) + 2 C6H6(g) + 2 CH3NCH2(g) + 4 H2(g)", "electronic energy, and free energy at 200, 300 and 400 °C with each gas at 1 bar, in eV": {"rev-vdW-DF2": [-0.31, -3.77, -4.39, -5.02], "r²SCAN+rVV10": [-0.02, -3.48, -4.1, -4.73], "optB88-vdW": [-0.01, -3.46, -4.08, -4.71], "RPBE": [-0.85, -4.31, -4.93, -5.56]}, "agreement": "The functionals agree on the sign at 300 °C, where they differ by up to 0.85 eV, or 19% of its mean size.", "by_other_methods": {"about": "Enthalpy at 298 K, partly from measurement. The gases and the solid's free atoms are in each method, in Gaussians, with rev-vdW-DF2's vibrations. The atoms condense by their elements' measured enthalpies of sublimation (CRC Handbook, 2000), and a compound forms from its elements in rev-vdW-DF2. It has no spin–orbit coupling, whose lowering of a heavy atom would put deposition further downhill. No rate or simulation uses it. Against the tabulated enthalpies of 12 reductions of gaseous halides and oxides by H₂, the mean absolute error was 0.46 eV (20% of the mean size) in ωB97M-V, 0.55 (23%) in ωB97M(2) and 0.35 (15%) in CCSD(T). So ωB97M-V missed our pass mark (0.5 eV and 15%). On the 26 reactions by which the slabs' methods were checked, the mean absolute error was 0.72 eV (21% of the mean size) in ωB97M-V, 0.85 (25%) in ωB97M(2) and 0.32 (9.4%) in CCSD(T). On the 3 that burn ligands, the mean absolute error was 1.68 eV (2.7% of the mean size) in ωB97M-V, 1.68 (2.7%) in ωB97M(2) and 0.32 (2.1%) in CCSD(T) (on the 1 that gave a value). No scored case had Rh or Ir.", "enthalpy_at_25_°C_eV": {"CCSD(T)": -0.9, "ωB97M-V": -1.03, "ωB97M(2)": -0.24}}}, "doses": [{"dose": "Mo(C6H6)2", "sum": "Mo(C6H6)2(g) + 2 Si* → MoSi2(s) + 2 cyclo[CCCHCHCHCH]* + 2 H2(g)", "steps": [{"step": "Mo(C6H6)2(g) → Mo(C6H6)2*", "rev-vdW-DF2": [-0.92, 0.0, 3.7, 3.7, 3.6], "r²SCAN+rVV10": [-0.98, 0.0, 3.7, 3.7, 3.6], "optB88-vdW": [-0.99, 0.0, 3.7, 3.7, 3.6], "RPBE": [0.3, 0.3, -3.5, -2.7, -2.1]}, {"step": "Mo(C6H6)2* → Mo(cyclo[CCHCHCHCHCH])(C6H6)* + H*", "rev-vdW-DF2": [-1.82, 0.39, 9.9, 10.4, 10.7], "r²SCAN+rVV10": [-1.85, 0.45, 9.3, 9.9, 10.3], "optB88-vdW": [-1.84, 0.45, 9.4, 9.9, 10.3], "RPBE": [-1.15, 0.61, 7.6, 8.5, 9.1], "bonds_at_the_saddle": "C–H 1.61 Å", "log10_prefactor": 13.8}, {"step": "Mo(cyclo[CCHCHCHCHCH])(C6H6)* → Mo(C6H6)* + cyclo[CCHCHCHCHCH]*", "rev-vdW-DF2": [0.03, 0.77, 4.7, 6.1, 7.2], "r²SCAN+rVV10": [-0.02, 0.81, 4.3, 5.8, 6.9], "optB88-vdW": [0.16, 0.73, 5.2, 6.5, 7.5], "RPBE": [0.25, 0.69, 5.6, 6.9, 7.8], "bonds_at_the_saddle": "Mo–C 2.99 Å", "log10_prefactor": 13.0}, {"step": "Mo(C6H6)* → Mo(cyclo[CCHCHCHCHCH])* + H*", "rev-vdW-DF2": [0.5, 1.02, 2.9, 4.5, 5.7], "r²SCAN+rVV10": [0.57, 1.11, 2.0, 3.8, 5.0], "optB88-vdW": [0.53, 1.13, 1.7, 3.5, 4.9], "RPBE": [0.75, 1.29, 0.0, 2.2, 3.7], "bonds_at_the_saddle": "C–H 1.71 Å", "log10_prefactor": 13.5}, {"step": "Mo(cyclo[CCHCHCHCHCH])* → Mo* + cyclo[CCHCHCHCHCH]*", "note": "Its top is the highest of several saddles.", "rev-vdW-DF2": [1.34, 1.42, -1.6, 0.9, 2.7], "r²SCAN+rVV10": [1.48, 1.59, -3.4, -0.6, 1.4], "optB88-vdW": [1.34, 1.44, -1.7, 0.8, 2.6], "RPBE": [1.63, 1.81, -5.7, -2.5, -0.2], "bonds_at_the_saddle": "Mo–C 3.11 Å", "log10_prefactor": 13.4}, {"step": "cyclo[CCHCHCHCHCH]* → cyclo[CCCHCHCHCH]* + H*", "times": "2", "rev-vdW-DF2": [-0.2, 0.34, 10.5, 11.0, 11.4], "r²SCAN+rVV10": [-0.21, 0.36, 10.3, 10.8, 11.2], "optB88-vdW": [-0.32, 0.33, 10.7, 11.2, 11.5], "RPBE": [-0.47, 0.26, 11.4, 11.7, 12.0], "bonds_at_the_saddle": "C–H 1.66 Å", "log10_prefactor": 14.0}, {"step": "2 H* → H2*", "times": "2", "rev-vdW-DF2": [-0.14, 0.15, 11.0, 11.3, 11.5], "r²SCAN+rVV10": [-0.21, 0.1, 11.5, 11.7, 11.8], "optB88-vdW": [-0.1, 0.22, 10.3, 10.7, 11.0], "RPBE": [-0.2, 0.11, 11.4, 11.6, 11.8], "bonds_at_the_saddle": "H–H 1.38 Å", "log10_prefactor": 12.6}, {"step": "H2* → H2(g)", "times": "2", "rev-vdW-DF2": [0.61, 0.61, 8.6, 9.6, 10.3], "r²SCAN+rVV10": [0.69, 0.69, 7.7, 8.9, 9.7], "optB88-vdW": [0.55, 0.55, 9.3, 10.1, 10.7], "RPBE": [0.38, 0.38, 11.1, 11.6, 12.0], "log10_prefactor": 15.0}, {"step": "Mo* → Mo(s)", "reaction_energy_eV": {"rev-vdW-DF2": -1.89, "r²SCAN+rVV10": -2.04, "optB88-vdW": -1.8, "RPBE": -1.8}}, {"step": "1/2 Mo(s) + Si* → 1/2 MoSi2(s)", "times": "2", "reaction_energy_eV": {"rev-vdW-DF2": -0.36, "r²SCAN+rVV10": -0.43, "optB88-vdW": -0.25, "RPBE": -0.44}}]}, {"dose": "SiH3N(CH3)2", "sum": "2 SiH3N(CH3)2(g) + 2 cyclo[CCCHCHCHCH]* → 2 C6H6(g) + 2 CH3NCH2(g) + 2 H2(g) + 2 Si*", "steps": [{"step": "SiH3N(CH3)2(g) → SiH3N(CH3)2*", "times": "2", "rev-vdW-DF2": [-1.8, 0.0, 5.0, 4.9, 4.9], "r²SCAN+rVV10": [-1.9, 0.0, 5.0, 4.9, 4.9], "optB88-vdW": [-1.71, 0.0, 5.0, 4.9, 4.9], "RPBE": [-0.54, 0.0, 5.0, 4.3, 3.7]}, {"step": "SiH3N(CH3)2* → SiH2N(CH3)2* + H*", "times": "2", "rev-vdW-DF2": [-0.05, 0.21, 9.8, 10.2, 10.4], "r²SCAN+rVV10": [0.03, 0.25, 9.4, 9.8, 10.2], "optB88-vdW": [-0.1, 0.22, 9.7, 10.1, 10.3], "RPBE": [-0.03, 0.26, 9.3, 9.8, 10.1], "bonds_at_the_saddle": "Si–H 1.92 Å", "log10_prefactor": 12.0}, {"step": "SiH2N(CH3)2* → SiHN(CH3)2* + H*", "times": "2", "rev-vdW-DF2": [-0.02, 0.35, 11.1, 11.6, 12.0], "r²SCAN+rVV10": [-0.08, 0.33, 11.3, 11.8, 12.2], "optB88-vdW": [0.04, 0.47, 9.9, 10.6, 11.2], "RPBE": [0.02, 0.22, 12.5, 12.8, 13.0], "bonds_at_the_saddle": "Si–H 2.43 Å", "log10_prefactor": 14.7}, {"step": "SiHN(CH3)2* → SiN(CH3)2* + H*", "times": "2", "rev-vdW-DF2": [0.06, 0.12, 13.0, 13.1, 13.1], "r²SCAN+rVV10": [0.18, 0.18, 12.0, 12.3, 12.6], "optB88-vdW": [0.07, 0.15, 13.0, 13.1, 13.1], "RPBE": [0.16, 0.16, 12.2, 12.5, 12.8], "bonds_at_the_saddle": "Si–H 2.45 Å", "log10_prefactor": 14.1}, {"step": "SiN(CH3)2* → N(CH3)2* + Si*", "times": "2", "rev-vdW-DF2": [0.02, 0.6, 7.3, 8.4, 9.1], "r²SCAN+rVV10": [0.07, 0.71, 6.1, 7.4, 8.3], "optB88-vdW": [0.01, 0.59, 7.3, 8.4, 9.1], "RPBE": [-0.07, 0.61, 7.2, 8.2, 9.0], "bonds_at_the_saddle": "N–Si 2.75 Å", "log10_prefactor": 13.6}, {"step": "N(CH3)2* → CH3NCH2* + H*", "times": "2", "rev-vdW-DF2": [-0.34, 0.93, 3.3, 4.8, 5.9], "r²SCAN+rVV10": [-0.47, 0.98, 2.8, 4.4, 5.5], "optB88-vdW": [-0.27, 0.94, 3.2, 4.8, 5.8], "RPBE": [0.01, 1.0, 2.5, 4.1, 5.3], "bonds_at_the_saddle": "C–H 1.66 Å", "log10_prefactor": 13.0}, {"step": "cyclo[CCCHCHCHCH]* + H* → cyclo[CCHCHCHCHCH]*", "times": "2", "rev-vdW-DF2": [0.2, 0.54, 6.9, 7.9, 8.6], "r²SCAN+rVV10": [0.21, 0.57, 6.6, 7.6, 8.4], "optB88-vdW": [0.32, 0.64, 5.8, 7.0, 7.8], "RPBE": [0.47, 0.73, 4.8, 6.2, 7.1], "bonds_at_the_saddle": "C–H 1.66 Å", "log10_prefactor": 12.6}, {"step": "cyclo[CCHCHCHCHCH]* + H* → C6H6*", "times": "2", "rev-vdW-DF2": [-0.12, 0.6, 5.9, 7.1, 7.9], "r²SCAN+rVV10": [-0.13, 0.68, 5.1, 6.4, 7.3], "optB88-vdW": [-0.31, 0.61, 5.8, 7.0, 7.8], "RPBE": [-0.61, 0.61, 5.8, 7.0, 7.8], "bonds_at_the_saddle": "C–H 1.78 Å", "log10_prefactor": 12.4}, {"step": "C6H6* → C6H6(g)", "times": "2", "rev-vdW-DF2": [0.77, 0.77, 7.8, 9.1, 9.9], "r²SCAN+rVV10": [0.81, 0.81, 7.4, 8.7, 9.6], "optB88-vdW": [0.82, 0.82, 7.3, 8.6, 9.6], "RPBE": [-0.3, 0.0, 13.0, 13.1, 13.1], "log10_prefactor": 15.9}, {"step": "CH3NCH2* → CH3NCH2(g)", "times": "2", "rev-vdW-DF2": [2.15, 2.15, -4.0, -0.1, 2.6], "r²SCAN+rVV10": [2.36, 2.36, -6.2, -2.0, 1.0], "optB88-vdW": [2.09, 2.09, -3.3, 0.4, 3.0], "RPBE": [1.02, 1.02, 8.0, 9.8, 11.0], "log10_prefactor": 18.8}, {"step": "2 H* → H2*", "times": "2", "values": "as above"}, {"step": "H2* → H2(g)", "times": "2", "values": "as above"}]}]}, "competing_reactions": {"fastest_steps_of_each_reactant_and_ligand": {"Mo(C6H6)2*": [{"step": "Mo(C6H6)2* → Mo(cyclo[CCHCHCHCHCH])(C6H6)* + H*", "values": "as above"}, {"step": "Mo(C6H6)2* → Mo(C6H6)2(g)", "rev-vdW-DF2": [0.92, 0.92, 7.2, 8.7, 9.7], "r²SCAN+rVV10": [0.98, 0.98, 6.6, 8.2, 9.3], "optB88-vdW": [0.99, 0.99, 6.4, 8.1, 9.2], "RPBE": [-0.3, 0.0, 13.0, 13.1, 13.1], "log10_prefactor": 16.8}, {"step": "Mo(C6H6)2* → Mo(C6H6)* + C6H6*", "note": "Its top is the highest of several saddles.", "rev-vdW-DF2": [-1.92, 1.25, 0.1, 2.2, 3.8], "r²SCAN+rVV10": [-2.0, 1.39, -1.3, 1.1, 2.7], "optB88-vdW": [-1.98, 1.3, -0.5, 1.8, 3.4], "RPBE": [-1.5, 1.9, -6.8, -3.5, -1.1], "bonds_at_the_saddle": "Mo–C 2.33 Å", "log10_prefactor": 13.3}], "SiH3N(CH3)2*": [{"step": "SiH3N(CH3)2* → SiH2N(CH3)2* + H*", "values": "as above"}, {"step": "SiH3N(CH3)2* → N(CH3)2* + SiH3*", "rev-vdW-DF2": [0.22, 0.74, 4.9, 6.2, 7.2], "r²SCAN+rVV10": [0.37, 0.91, 3.0, 4.7, 5.9], "optB88-vdW": [0.2, 0.73, 5.0, 6.3, 7.2], "RPBE": [0.09, 0.78, 4.4, 5.8, 6.8], "bonds_at_the_saddle": "N–Si 2.58 Å", "log10_prefactor": 12.7}, {"step": "SiH3N(CH3)2* → SiH3N(CH3)2(g)", "rev-vdW-DF2": [1.8, 1.8, -0.5, 2.7, 5.0], "r²SCAN+rVV10": [1.9, 1.9, -1.6, 1.8, 4.2], "optB88-vdW": [1.71, 1.71, 0.4, 3.5, 5.6], "RPBE": [0.54, 0.54, 12.8, 13.1, 13.1], "log10_prefactor": 18.5}], "C6H6*": [{"step": "C6H6* → C6H6(g)", "values": "as above"}, {"step": "C6H6* → cyclo[CCHCHCHCHCH]* + H*", "rev-vdW-DF2": [0.12, 0.72, 6.0, 7.0, 7.6], "r²SCAN+rVV10": [0.13, 0.8, 5.1, 6.2, 7.0], "optB88-vdW": [0.31, 0.92, 3.9, 5.2, 6.2], "RPBE": [0.61, 1.22, 0.7, 2.6, 3.9], "bonds_at_the_saddle": "C–H 1.78 Å", "log10_prefactor": 13.3}]}, "the_precursor_alone": {"about": "One dose and purge of the precursor on the clean face at 400 °C, in rev-vdW-DF2's simulation.", "gases_given_off_less_taken_up_per_nm2": {"H2(g)": 4.9, "Mo(C6H6)2(g)": -1.9}, "left_on_each_nm2": {"CCHCHCCHC*": 2.1, "cyclo[CCCHCHCHCH]*": 1.7, "Si*": 0.87}, "one_of_its_routes": "3/7 MoSi2(s) + Mo(C6H6)2(g) → 2/7 Mo5Si3(s) + 2 cyclo[CCCHCHCHCH]* + 2 H2(g)", "steps": [{"step": "Mo(C6H6)2(g) → Mo(C6H6)2*", "values": "as above"}, {"step": "Mo(C6H6)2* → Mo(cyclo[CCHCHCHCHCH])(C6H6)* + H*", "values": "as above"}, {"step": "Mo(cyclo[CCHCHCHCHCH])(C6H6)* → Mo(C6H6)* + cyclo[CCHCHCHCHCH]*", "values": "as above"}, {"step": "Mo(C6H6)* → Mo(cyclo[CCHCHCHCHCH])* + H*", "values": "as above"}, {"step": "Mo(cyclo[CCHCHCHCHCH])* → Mo* + cyclo[CCHCHCHCHCH]*", "values": "as above"}, {"step": "cyclo[CCHCHCHCHCH]* → cyclo[CCCHCHCHCH]* + H*", "times": "2", "values": "as above"}, {"step": "2 H* → H2*", "times": "2", "values": "as above"}, {"step": "H2* → H2(g)", "times": "2", "values": "as above"}, {"step": "Mo* → Mo(s)", "values": "as above"}, {"step": "5/7 MoSi2(s) → 1/7 Mo5Si3(s) + Si*", "times": "3/5", "reaction_energy_eV": {"rev-vdW-DF2": 0.23, "r²SCAN+rVV10": 0.28, "optB88-vdW": 0.11, "RPBE": 0.3}}, {"step": "5/3 Mo(s) + Si* → 1/3 Mo5Si3(s)", "times": "3/5", "reaction_energy_eV": {"rev-vdW-DF2": -0.68, "r²SCAN+rVV10": -0.79, "optB88-vdW": -0.56, "RPBE": -0.77}}]}, "by_thermodynamics": {"about": "Each reactant's most favourable overall reaction by itself or with the film, whatever its rate, among the calculated solids and this network's gases, by rev-vdW-DF2's free energy at 300 °C.", "Mo(C6H6)2": {"reaction": "8/3 MoSi2(s) + Mo(C6H6)2(g) → 11/3 MoC(s) + 16/3 SiC(s) + 3 CH4(g)", "electronic energy, and free energy at 200, 300 and 400 °C with each gas at 1 bar, in eV": {"rev-vdW-DF2": [-5.93, -7.23, -7.42, -7.61], "r²SCAN+rVV10": [-6.38, -7.68, -7.87, -8.06], "optB88-vdW": [-6.71, -8.01, -8.2, -8.39], "RPBE": [-3.21, -4.51, -4.71, -4.9]}, "agreement": "The functionals agree on the sign at 300 °C, where they differ by up to 3.49 eV, or 50% of its mean size."}, "SiH3N(CH3)2": {"reaction": "SiH3N(CH3)2(g) → 1/4 Si3N4(s) + 1/4 SiC(s) + H2(g) + 7/4 CH4(g)", "electronic energy, and free energy at 200, 300 and 400 °C with each gas at 1 bar, in eV": {"rev-vdW-DF2": [-2.97, -3.84, -4.0, -4.16], "r²SCAN+rVV10": [-3.24, -4.11, -4.27, -4.43], "optB88-vdW": [-3.0, -3.87, -4.04, -4.19], "RPBE": [-2.63, -3.5, -3.66, -3.82]}, "agreement": "The functionals agree on the sign at 300 °C, where they differ by up to 0.61 eV, or 15% of its mean size."}}, "decomposition_in_the_gas": {"method": "Single points in Gaussian bases in our DFT code, on PBE0-D3(BJ) structures, for the single steps that a search with the learned potential OrbMol-v2 found likeliest. Saddles have transition-state theory's rates, and bonds that break without one a ceiling, from rejoining at every collision. The rates are for 10 Pa of the vapour in 100 Pa of N2, and are forward ones alone, so less is lost where the products rejoin. Surfaces, chains and routes of several steps aren't counted, and can be far faster. Against 5 measured rates of silanes' and aluminium alkyls' eliminations at high pressure, the rates were off by a mean factor of 18.1 in ωB97M-V, 19.8 in PBE0-D3(BJ) and 86.0 in r²SCAN-D4. As free-energy barriers, in ωB97M-V, 8 differences between them of over 0.2 eV (0.68 on average) were 29% off, and 100% had the right sign. So ωB97M-V missed our pass mark (tenfold, with differences under 50% off and 85% right in sign). No transition metal's rate was checked, nor the slowing at low pressure. These rates aren't in the simulation.", "Mo(C6H6)2": {"fastest_at_400_°C": "Mo(C6H6)2 → Mo(C6H6) + C6H6", "doubts": ["Some of these results are doubtful; see the notes after them."], "log10 of a ceiling on the calculated channels' forward rate per second at 200, 300 and 400 °C": {"ωB97M-V": [-17.1, -10.8, -6.5], "PBE0-D3(BJ)": [-18.5, -12.0, -7.5], "r²SCAN-D4": [-19.0, -12.4, -7.8], "ωB97M(2)": [-22.4, -15.2, -10.2], "CCSD(T)": [-21.3, -14.3, -9.4]}, "notes_on_the_results": {"doubts": ["ωB97M-V's energy of Mo(C6H6)2 → Mo(C6H6) + C6H6 is 38 kJ/mol below CCSD(T)'s 370 (both electronic), so the main value is unsure."]}}, "SiH3N(CH3)2": {"fastest_at_400_°C": "SiH3N(CH3)2 → SiHN(CH3)2 + H2", "log10 of the calculated channels' forward rate per second at 200, 300 and 400 °C": {"ωB97M-V": [-14.8, -9.8, -6.3], "PBE0-D3(BJ)": [-13.4, -8.7, -5.3], "r²SCAN-D4": [-12.9, -8.3, -4.9], "ωB97M(2)": [-15.8, -10.6, -7.0], "CCSD(T)": [-15.0, -10.0, -6.5]}}}}, "simulated_growth": {"about": "Simulated every 25 °C. Growth is the metal's atoms a nm² in the last cycle, and counts from 0.15. It's unlimited, as in chemical vapour deposition, if it's over 30 or if a dose of the precursor by itself still deposits over a quarter as much after 200 to 1,900 s of it, on the shared steps, which lack any traps or routes that this cycle's add. That deposit may then still be changing, by tenfold or more. What one reactant deposits otherwise is named at about that share, and etching is a net loss of the metal. Such rates assume an endless supply of gas. Self-limited growth needn't be saturated, since the cycle may clear the residues that stop a reactant by itself. A window is where growth is self-limited, the metal's share of the deposit is within 9 at.% of the film's, the precursor doesn't go on depositing with its residues, and no foreign solid is named. One is named only if it's favoured at the end of every dose (in unlimited growth, of the precursor's), among the elements and the incomplete set of compounds, nearly all binary, that were calculated. The face also has to hold over one atom a nm² of each of its foreign elements, even if only in whole ligands, so a solid may be favoured within a window too. Of several, the one that gains most for each of its atoms is named, though another may be more stable. All four functionals put every checked deposition from a halide, a carbonyl or RuO4 too far uphill, by about half of its enthalpy's mean size, so a lack of growth, or etching, may be false even where they agree.", "doubt": "The precursor's carbon has no sink in the model's main runs, so any that stays shuts the face, and limits the growth by assumption. A lack of deposition by the precursor alone, or a window's upper end, is therefore no sign that it's stable. In the other limit, if its carbon can also become graphite with no barrier, which may be too easy, the precursor alone first goes on depositing at 475 °C in rev-vdW-DF2. Only bare C atoms and chains become graphite, so any other fragments can jam the face, and delay that by over 100 K.", "rev-vdW-DF2": {"outcomes": {"50 °C": "no growth of MoSi2", "75 to 100 °C": "no growth of MoSi2, with solid SiC favoured", "125 to 650 °C": "no growth of MoSi2, with solid C favoured"}, "°C": [100, 150, 200, 250, 300, 350, 400], "Mo in a cycle": [0, 0.0052, 0, 0, 0, 0, 0], "Si in a cycle": [0, 0.01, 0, 0, 0, 0, 0], "Mo from the precursor alone, with no sink for its carbon": [0, 0.0055, 0, 0, 0, 0, 0], "Mo from the precursor alone, if its residues can form solids, and its carbon graphite, with no barrier": [0, 0.0055, 0, 0, 0, 0, 0], "C left in broken ligands by its first dose": [18, 20, 20, 22, 23, 23, 23], "at_400_°C_where_the_cycles_give_no_growth": {"left_on_each_nm2": {"Si*": 14, "CCHCHCCHC*": 3.8}, "most_limiting_step": "The face is still slowly filling with C, of which the doses remove less than they bring."}}, "r²SCAN+rVV10": {"outcomes": {"50 to 75 °C": "no growth of MoSi2", "100 to 150 °C": "no growth of MoSi2, with solid SiC favoured", "175 to 650 °C": "no growth of MoSi2, with solid C favoured"}, "°C": [100, 150, 200, 250, 300, 350, 400], "Mo in a cycle": [0, 0, 0.0062, 0, 0, 0, 0], "Si in a cycle": [0, 0, 0.012, 0, 0, 0, 0], "Mo from the precursor alone, with no sink for its carbon": [0, 0, 0, 0.011, 0, 0, 0], "Mo from the precursor alone, if its residues can form solids, and its carbon graphite, with no barrier": [0, 0, 0, 0.011, 0, 0, 0], "still_changing_in_the_last_cycle": "225 °C", "C left in broken ligands by its first dose": [13, 18, 20, 20, 21, 23, 23], "at_400_°C_where_the_cycles_give_no_growth": {"left_on_each_nm2": {"Si*": 14, "CCHCHCCHC*": 3.8}, "most_limiting_step": "The face is still slowly filling with C, of which the doses remove less than they bring."}}, "optB88-vdW": {"outcomes": {"50 °C": "no growth of MoSi2", "75 to 100 °C": "no growth of MoSi2, with solid SiC favoured", "125 to 650 °C": "no growth of MoSi2, with solid C favoured"}, "°C": [100, 150, 200, 250, 300, 350, 400], "Mo in a cycle": [0, 0.0056, 0, 0, 0, 0, 0], "Si in a cycle": [0, 0.011, 0, 0, 0, 0, 0], "Mo from the precursor alone, with no sink for its carbon": [0, 0, 0.0072, 0, 0, 0, 0], "Mo from the precursor alone, if its residues can form solids, and its carbon graphite, with no barrier": [0, 0, 0.0072, 0, 0, 0, 0], "still_changing_in_the_last_cycle": "200 °C", "C left in broken ligands by its first dose": [13, 20, 20, 21, 23, 23, 23], "at_400_°C_where_the_cycles_give_no_growth": {"left_on_each_nm2": {"Si*": 14, "CCHCHCCHC*": 3.8}, "most_limiting_step": "The face is still slowly filling with C, of which the doses remove less than they bring."}}, "RPBE": {"outcomes": {"50 to 125 °C": "no growth of MoSi2, with solid Si3N4 favoured", "150 to 250 °C": "no growth of MoSi2, with solid C favoured", "275 °C": "no growth of MoSi2, with solid SiC favoured", "300 to 625 °C": "no growth of MoSi2", "650 °C": "no growth of MoSi2, with solid SiC favoured"}, "°C": [100, 150, 200, 250, 300, 350, 400], "Mo in a cycle": [0, 0, 0, 0, 0, 0, 0], "Si in a cycle": [0, 0, 0, 0, 0, 0, 0], "Mo from the precursor alone, with no sink for its carbon": [0, 0, 0, 0, 0, 0, 0], "Mo from the precursor alone, if its residues can form solids, and its carbon graphite, with no barrier": [0, 0, 0, 0, 0, 0, 0], "C left in broken ligands by its first dose": [0, 0, 0, 0, 0, 0, 0], "at_400_°C_where_the_cycles_give_no_growth": {"left_on_each_nm2": {"Si*": 14, "C*": 0.43}, "most_limiting_step": "Mo(C6H6)2* → Mo(cyclo[CCHCHCHCHCH])(C6H6)* + H*, in the dose and purge of Mo(C6H6)2. Its barrier on the bare face is 0.61 eV. Made ten times faster both ways, it raises the growth a few cycles later from 1.6e-05 to 0.00016, the most of 39 tried that pile up no residue. Over the last 20 of 200 more cycles the mean growth is 0.00014 with that haste, and 1.6e-05 without."}}, "rev-vdW-DF2, if every adsorbate crowds every other": {"50 °C": "no growth of MoSi2", "75 °C": "no growth of MoSi2, with solid SiC favoured", "100 to 650 °C": "no growth of MoSi2, with solid C favoured"}}, "one_simulated_cycle": {"about": "Cycle 100 of rev-vdW-DF2's simulation at 400 °C, on each nm². Only the largest amounts are given.", "doses": [{"dose": "Mo(C6H6)2", "gases_given_off_less_taken_up": {}, "left_after_its_purge": {"Si*": 14, "CCHCHCCHC*": 3.8}, "change_in_solids": {}}, {"dose": "SiH3N(CH3)2", "gases_given_off_less_taken_up": {}, "left_after_its_purge": {"Si*": 14, "CCHCHCCHC*": 3.8}, "change_in_solids": {}}]}, "simulated_window_up_to_400_°C": {"rev-vdW-DF2": "none", "r²SCAN+rVV10": "none", "optB88-vdW": "none", "RPBE": "none", "agreement": "No functional has one.", "rev-vdW-DF2, if every adsorbate crowds every other": "none"}}